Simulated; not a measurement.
{"formula": "EuPd2As2", "space_group": "I4/mmm", "property": "band gap", "method": {"name": "HSE06, without phonons or spin–orbit coupling", "program": "dft", "known_error": "In our tests HSE06 closed several narrow gaps, of up to 0.3 eV, and an optical one of 0.75 eV. A zero can also be false where the real crystal has a lower symmetry."}, "notes": ["The run keeps the crystal's symmetry, so it could miss a gap that needs orbitals or charges to order.", "The remaining notes are on the crystal's structure and ground state.", "r²SCAN puts Eu's filled 4f levels too high, which narrows the gap of a compound of divalent Eu or closes it, and its volume can be 5% too small.", "r²SCAN can choose the wrong magnetic order in a metal."], "structure": {"cell": {"a": 4.326, "c": 10.321}, "sites": [["Eu", "2a", 0, 0, 0], ["Pd", "4d", 0, 0.5, 0.25], ["As", "4e", 0, 0, 0.3793]], "relaxed_in": "r²SCAN", "starting_structure": "a calculated one from the Materials Project"}, "values": {"band_gap_eV": 0.0}, "ground_state": {"method": "r²SCAN", "program": "dft", "energy_above_hull_meV_per_atom": 0, "band_gap_eV": 0.0, "magnetic_order": "antiferromagnetic"}, "run_times": {"this_property": ["HSE06 single point with band energies, 2 runs (10 atoms, 100 k-points, bands at 10 k-points, spin-polarised): 10 to 14 min each on 16 vCPUs (AMD EPYC).", "PBEsol+U single point, 2 runs (10 atoms, 16 k-points, spin-polarised): 7 to 8 s each on 4 vCPUs (AMD EPYC).", "PBEsol+U search for the lowest filling of the orbitals (10 atoms, 16 k-points, spin-polarised, light settings): 22 s on 4 vCPUs (AMD EPYC).", "Together these used 6.5 vCPU-hours."]}}